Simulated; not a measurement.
{"formula": "Sc2RuIr", "space_group": "P4/mmm", "property": "relaxed structure and formation energy", "method": {"name": "r²SCAN", "program": "our DFT code", "known_error": "On alloys and other crystals with few anions or none in our tests, it missed measured formation enthalpies by 0.05 eV per atom and volumes by 1.5% on average. Its competing phases and elements may have used any of our builds. Put on one zero, their energies agreed within 0.13 meV per atom in nine of ten, but about one magnetic run in fifty ended in another state."}, "notes": ["A learned potential took the relaxation's first steps, and DFT finished it. No distortion of lower symmetry was looked for, except any that an order of spins or orbitals brings, so the crystal may be unstable against one.", "The values with spin–orbit coupling rest on a further run, with no atom moved. All the others leave it out. In our tests on six compounds, our DFT code and VASP differed by 0.01 eV per atom on average in the coupling's effect on the formation energy.", "The hull is built from a list of measured and predicted phases of these elements, in the same method. Most of those were relaxed by a learned potential and then loosely by DFT, which in a few left the potential's cell as it was.", "In our tests the cohesive energies of 22 transition metals missed by 0.4 eV per atom on average, and a compound carries its elements' errors in proportion.", "The states at the Fermi level are averaged over about 0.1 eV.", "The formation energy is relative to hcp Sc (ferromagnetic in r²SCAN, unlike the real metal; the moments lower that metal by about 40 meV per Sc atom), hcp Ru and fcc Ir."], "values": {"formation_energy_eV_per_atom": -0.883, "energy_above_hull_meV_per_atom": 12, "cohesive_energy_eV_per_atom": 6.25, "band_gap_eV": 0.0, "states_at_fermi_level_per_eV_per_atom": 0.44, "unenhanced_sommerfeld_coefficient_mJ_per_K2_per_mol_of_atoms": 1.04, "density_g_per_cm3": 9.71, "volume_Å3_per_atom": 16.38, "magnetic_order": "none", "formation_energy_with_spin_orbit_eV_per_atom": -0.873, "band_gap_with_spin_orbit_eV": 0.0, "states_at_fermi_level_with_spin_orbit_per_eV_per_atom": 0.45, "dimensions_of_bonding": 3, "is_polar": false, "nearest_neighbours_Å": {"Sc–Ir": 2.77, "Sc–Ru": 2.77}, "neighbours": {"Sc": "4 Ru at 2.77 Å, 4 Ir at 2.77 Å and 6 Sc at 3.20 Å", "Ru": "8 Sc at 2.77 Å, 2 Ru at 3.20 Å and 4 Ir at 3.20 Å", "Ir": "8 Sc at 2.77 Å, 2 Ir at 3.20 Å and 4 Ru at 3.20 Å"}, "lowest_mixture_of_other_formulas": [{"formula": "Sc3RuIr2", "space_group": "P-3m1", "share_of_atoms": 0.5, "formation_energy_eV_per_atom": -0.985, "structure_is_from": "Alexandria"}, {"formula": "Sc3Ru2Ir", "space_group": "P-3m1", "share_of_atoms": 0.5, "formation_energy_eV_per_atom": -0.784, "structure_is_by_analogy": true}], "energy_above_that_mixture_meV_per_atom": 1}, "structure": {"cell": {"a": 4.526, "c": 3.199}, "sites": [["Sc", "2e", 0, 0.5, 0.5], ["Ru", "1a", 0, 0, 0], ["Ir", "1c", 0.5, 0.5, 0]], "relaxed_in": "r²SCAN", "before_relaxation": {"source": "a calculated one from the Open Quantum Materials Database", "space_group": "P4/mmm", "cell": {"a": 4.529, "c": 3.215}, "sites": [["Sc", "2e", 0, 0.5, 0.5], ["Ru", "1a", 0, 0, 0], ["Ir", "1c", 0.5, 0.5, 0]]}}, "notes_on_the_results": {"notes": ["The crystal lies 12 meV per atom above another structure of this formula, one from the Materials Project in space group Fm-3m. That structure has a formation energy of −0.895 eV per atom and 16.4 Å³ per atom, and is listed with 4 atoms in its primitive cell. On its own mesh of k-points, that structure's gap is zero in r²SCAN.", "No lower state came from starting with parallel or opposed spins."]}, "run_times": {"relaxation_and_ground_state": ["The learned potential PET-MAD, first guess at the structure, which DFT may not use (4 atoms): 12 s on 4 vCPUs (AMD EPYC).", "Our DFT code, r²SCAN single point, 10 runs: from 4 s (4 atoms, 448 k-points, light settings) to 21 s (8 atoms, 224 k-points, spin-polarised, light settings) on 4 vCPUs, summing to 1.8 min.", "Our DFT code, r²SCAN relaxation (4 atoms, 512 k-points, 4 steps): 10 s on 4 vCPUs (Intel Xeon).", "Our DFT code, r²SCAN relaxation (4 atoms, 3,146 k-points, 6 steps): 18 s on 16 vCPUs (Intel Xeon).", "Our DFT code, r²SCAN single point with band energies (4 atoms, 648 k-points, bands at 301 k-points): 16 s on 4 vCPUs (Intel Xeon).", "Our DFT code, r²SCAN single point with density of states (4 atoms, 2,662 k-points): 28 s on 4 vCPUs (Intel Xeon).", "Our DFT code, r²SCAN+SOC single point with density of states (4 atoms, 2,662 k-points): 31 s on 16 vCPUs (Intel Xeon).", "Together these used 25 vCPU-minutes."]}}